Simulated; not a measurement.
{"material": "RuAl(110) on RuB₂(210) (ruthenium diboride structure)", "family": "metal films on ceramics with which they would react", "design": {"metal": "RuAl(110)", "substrate": "RuB2(210)"}, "interface": "RuAl(110) on RuB₂(210) (ruthenium diboride structure)", "metal_structure": "caesium chloride", "model": "A clean film on a clean face, at 0 K. It is strained to a common cell with at least six of its atoms to a layer, and never to a smaller one or a multiple of that, even where the two lattices match, so it usually meets the face at many different sites. The work of adhesion is the work to part them, or twice the metal's surface energy if that is less. The contact angle follows from it by the Young–Dupré equation.", "method": "r²SCAN+rVV10 with PAW at 450 eV, in the DFT code. The learned potential PET-MAD searched for the face's reconstruction and the film's placing, and DFT relaxed the lowest that it found, with the ceramic's lower half held and the film's outer layers rigid. There is no dipole correction. Each material's crystal and surface energy, and an insulator's band edges, were calculated once beforehand, and aren't among this design's timed runs.", "check_against_measurements": {"summary": "This method failed its check. On 45 pairs that would react, changes in the work of adhesion were 1.3 J/m² from those of liquid drops, mostly read at second hand, where 0.45 was allowed and predicting none gives 0.94. Under half of the large changes had the right sign. The drops' works were divided by 0.78, for temperature. A real drop lies on the products of its reaction, while this film lies on the unreacted crystal. The angle was not scored, and the height and any barrier are unchecked.", "properties": {}}, "warnings": ["The film is perfectly ordered, and none of its elements is let gather at a face. Its contact angle is only formal."], "work_of_adhesion_J_per_m2": 3.81, "work_to_part_J_per_m2": 3.81, "work_to_part_before_sides_relax_J_per_m2": 5.05, "work_to_part_by_PET_MAD_J_per_m2": 3.5, "contact_angle_degrees": 66, "metal_surface_energy_J_per_m2": 2.7, "ceramic_surface_energy_mean_of_both_faces_J_per_m2": 2.87, "first_layer_above_highest_ceramic_atom_angstrom": 1.3, "first_layer_to_nearest_ceramic_atom": {"Al–B": {"least_angstrom": 2.17, "mean_angstrom": 2.38}, "Al–Ru": {"least_angstrom": 2.35, "mean_angstrom": 2.81}, "Ru–B": {"least_angstrom": 1.98, "mean_angstrom": 2.16}, "Ru–Ru": {"least_angstrom": 2.49, "mean_angstrom": 2.78}}, "in_the_top_angstrom_of_a_cell_of_the_bare_face": "4 B and 2 Ru", "area_angstrom2": 117.4, "film_principal_strains": [0.0644, -0.0221], "angle_as_laid_between_film_shortest_in_plane_bond_and_face_shortest_repeat_degrees": 12.3, "k_mesh": [3, 2, 1], "crystals": ["RuB₂ is indexed in Pmmn, with a = 2.862 Å, b = 4.634 Å, c = 4.035 Å, as DFT relaxed it. It started from the Crystallography Open Database's entry 1510818, which PET-MAD relaxed first.", "RuAl is indexed in Pm-3m, with a = 2.977 Å, as DFT relaxed it. It started from the Crystallography Open Database's entry 1527371, which PET-MAD relaxed first."], "structure_relaxed_by_PET_MAD": {"cell_angstrom": [[-9.7, 4.035, 0.0], [0.0, -12.104, 0.0], [0.0, 0.0, 26.54]], "elements": ["B", "B", "B", "Ru", "Ru", "Ru", "B", "B", "B", "B", "B", "B", "Ru", "Ru", "Ru", "B", "B", "B", "B", "B", "B", "Ru", "Ru", "Ru", "B", "B", "B", "B", "B", "B", "Ru", "Ru", "Ru", "B", "B", "B", "B", "B", "B", "Ru", "Ru", "Ru", "B", "B", "B", "B", "B", "B", "Ru", "Ru", "Ru", "B", "B", "B", "B", "B", "B", "Ru", "Ru", "Ru", "B", "B", "B", "B", "B", "B", "Ru", "Ru", "Ru", "B", "B", "B", "B", "B", "B", "Ru", "Ru", "Ru", "B", "B", "B", "B", "B", "B", "Ru", "Ru", "Ru", "B", "B", "B", "B", "B", "B", "Ru", "Ru", "Ru", "B", "B", "B", "B", "B", "B", "Ru", "Ru", "Ru", "B", "B", "B", "Al", "Al", "Al", "Al", "Al", "Al", "Al", "Al", "Al", "Ru", "Ru", "Ru", "Ru", "Ru", "Ru", "Ru", "Ru", "Ru", "Al", "Al", "Al", "Al", "Al", "Al", "Al", "Al", "Al", "Ru", "Ru", "Ru", "Ru", "Ru", "Ru", "Ru", "Ru", "Ru", "Al", "Al", "Al", "Al", "Al", "Al", "Al", "Al", "Al", "Ru", "Ru", "Ru", "Ru", "Ru", "Ru", "Ru", "Ru", "Ru", "Al", "Al", "Al", "Al", "Al", "Al", "Al", "Al", "Al", "Ru", "Ru", "Ru", "Ru", "Ru", "Ru", "Ru", "Ru", "Ru"], "positions_angstrom": [[-7.988, -6.57, 5.5], [-7.988, -2.535, 5.5], [-7.988, 1.5, 5.5], [-8.776, -4.585, 5.869], [-8.776, -0.55, 5.869], [-8.776, 3.485, 5.869], [-9.63, -2.523, 5.984], [-9.63, 1.512, 5.984], [-9.63, -6.558, 5.984], [-5.334, -5.461, 6.213], [-5.334, -1.426, 6.213], [-5.334, -9.496, 6.213], [-6.236, -7.429, 6.396], [-6.236, -3.394, 6.396], [-6.236, 0.641, 6.396], [-7.038, -5.455, 6.495], [-7.038, -1.42, 6.495], [-7.038, 2.615, 6.495], [-2.745, -6.593, 6.889], [-2.745, -2.558, 6.889], [-2.745, -10.628, 6.889], [-3.625, -4.629, 7.104], [-3.625, -0.594, 7.104], [-3.625, -8.664, 7.104], [-4.446, -6.606, 7.191], [-4.446, -2.571, 7.191], [-4.446, 1.464, 7.191], [-0.1, -5.469, 7.428], [-0.1, -1.434, 7.428], [-0.1, -9.504, 7.428], [-1.004, -7.451, 7.597], [-1.004, -3.416, 7.597], [-1.004, -11.486, 7.597], [-1.827, -5.467, 7.948], [-1.827, -1.432, 7.948], [-1.827, -9.502, 7.948], [-7.137, -6.598, 8.132], [-7.137, -2.563, 8.132], [-7.137, 1.472, 8.132], [-7.993, -4.637, 8.489], [-7.993, -0.603, 8.489], [-7.993, -8.672, 8.489], [-8.879, -6.591, 8.654], [-8.879, -2.556, 8.654], [-8.879, 1.478, 8.654], [-4.507, -5.498, 8.816], [-4.507, -1.463, 8.816], [-4.507, -9.532, 8.816], [-5.375, -7.454, 9.084], [-5.375, -3.419, 9.084], [-5.375, 0.616, 9.084], [-6.242, -5.498, 9.351], [-6.242, -1.463, 9.351], [-6.242, 2.572, 9.351], [-1.871, -6.607, 9.499], [-1.871, -2.572, 9.499], [-1.871, -10.642, 9.499], [-2.775, -4.662, 9.793], [-2.743, -0.624, 9.85], [-2.759, -8.692, 9.823], [-3.638, -6.619, 10.097], [-3.624, -2.578, 10.134], [-3.633, 1.461, 10.108], [-8.894, -5.509, 10.166], [-8.917, -1.47, 10.167], [-8.903, 2.56, 10.206], [-0.143, -7.48, 10.297], [-0.124, -3.424, 10.353], [-0.108, -11.509, 10.326], [-0.972, -5.495, 10.634], [-0.954, -1.48, 10.744], [-0.943, -9.56, 10.636], [-6.212, -6.616, 10.93], [-6.171, -2.561, 10.944], [-6.218, 1.458, 10.904], [-7.061, -4.614, 11.181], [-7.038, -0.622, 11.187], [-7.084, -8.69, 11.154], [-7.95, -6.591, 11.36], [-7.961, -2.545, 11.317], [-7.975, 1.45, 11.373], [-3.708, -5.565, 11.691], [-3.59, -1.501, 11.742], [-3.686, -9.561, 11.687], [-4.533, -7.558, 11.919], [-4.509, -3.467, 11.978], [-4.509, 0.586, 11.919], [-5.462, -5.562, 12.31], [-5.364, -1.44, 12.285], [-5.557, -9.652, 12.421], [-1.144, -6.642, 12.093], [-0.974, -2.59, 12.353], [-0.998, -10.647, 12.165], [-1.932, -4.677, 12.359], [-1.757, -0.571, 12.506], [-1.792, -8.669, 12.382], [-2.847, -6.673, 12.952], [-2.707, -2.609, 12.948], [-2.694, -10.605, 12.801], [-7.958, -5.437, 12.921], [-8.07, -1.608, 12.895], [-7.698, 2.414, 13.04], [-8.928, -7.448, 12.891], [-9.032, -3.497, 12.806], [-8.884, 0.424, 12.903], [-0.207, -5.561, 13.094], [0.11, -1.6, 13.44], [0.025, -9.539, 13.199], [-13.46, 5.296, 14.756], [-14.062, 0.418, 14.783], [-10.902, 3.242, 15.034], [-11.864, -1.68, 14.87], [-8.714, 0.922, 15.2], [-15.269, -4.404, 14.664], [-10.035, -4.052, 14.971], [-16.252, 2.731, 14.746], [-17.225, -2.328, 14.841], [-15.965, 5.326, 14.286], [-16.689, 0.037, 14.413], [-13.754, 2.741, 14.072], [-14.544, -1.964, 14.28], [-11.241, 0.786, 14.653], [-8.207, 3.313, 14.931], [-12.721, -4.071, 14.621], [-9.063, -1.635, 14.882], [-11.008, -6.404, 14.488], [-14.721, 4.039, 16.869], [-15.739, -0.887, 16.783], [-12.539, 1.798, 16.853], [-13.622, -3.108, 16.853], [-10.379, -0.44, 16.928], [-16.774, 6.259, 16.918], [-11.55, -5.36, 16.862], [-8.122, -2.775, 16.908], [-9.363, -7.569, 16.93], [-14.22, -5.581, 16.771], [-15.18, 1.578, 16.73], [-12.132, 4.284, 16.816], [-13.065, -0.645, 16.799], [-9.876, 2.059, 16.974], [-16.262, -3.354, 16.851], [-10.942, -2.892, 16.878], [-17.29, 3.773, 16.914], [-8.755, -5.19, 16.78], [-13.076, 5.385, 18.934], [-14.154, 0.453, 18.934], [-10.92, 3.143, 18.934], [-11.998, -1.788, 18.934], [-8.765, 0.902, 18.934], [-15.232, -4.478, 18.934], [-9.843, -4.03, 18.934], [-16.31, 2.695, 18.934], [-17.387, -2.237, 18.934], [-15.771, 5.161, 18.935], [-16.848, 0.229, 18.935], [-13.615, 2.919, 18.935], [-14.693, -2.012, 18.935], [-11.459, 0.678, 18.935], [-8.226, 3.367, 18.935], [-12.537, -4.254, 18.935], [-9.304, -1.564, 18.935], [-10.382, -6.496, 18.935], [-14.693, 4.04, 21.04], [-15.771, -0.892, 21.04], [-12.537, 1.798, 21.04], [-13.615, -3.133, 21.04], [-10.382, -0.443, 21.04], [-16.848, 6.281, 21.04], [-11.459, -5.375, 21.04], [-8.226, -2.685, 21.04], [-9.304, -7.616, 21.04], [-14.154, -5.599, 21.04], [-15.232, 1.574, 21.04], [-11.998, 4.264, 21.04], [-13.076, -0.667, 21.04], [-9.843, 2.022, 21.04], [-16.31, -3.357, 21.04], [-10.921, -2.909, 21.04], [-17.387, 3.816, 21.04], [-8.765, -5.15, 21.04]]}, "structure_relaxed_by_DFT": {"cell_angstrom": [[-9.7, 4.035, 0.0], [0.0, -12.104, 0.0], [0.0, 0.0, 26.54]], "elements": ["B", "B", "B", "Ru", "Ru", "Ru", "B", "B", "B", "B", "B", "B", "Ru", "Ru", "Ru", "B", "B", "B", "B", "B", "B", "Ru", "Ru", "Ru", "B", "B", "B", "B", "B", "B", "Ru", "Ru", "Ru", "B", "B", "B", "B", "B", "B", "Ru", "Ru", "Ru", "B", "B", "B", "B", "B", "B", "Ru", "Ru", "Ru", "B", "B", "B", "B", "B", "B", "Ru", "Ru", "Ru", "B", "B", "B", "B", "B", "B", "Ru", "Ru", "Ru", "B", "B", "B", "B", "B", "B", "Ru", "Ru", "Ru", "B", "B", "B", "B", "B", "B", "Ru", "Ru", "Ru", "B", "B", "B", "B", "B", "B", "Ru", "Ru", "Ru", "B", "B", "B", "B", "B", "B", "Ru", "Ru", "Ru", "B", "B", "B", "Al", "Al", "Al", "Al", "Al", "Al", "Al", "Al", "Al", "Ru", "Ru", "Ru", "Ru", "Ru", "Ru", "Ru", "Ru", "Ru", "Al", "Al", "Al", "Al", "Al", "Al", "Al", "Al", "Al", "Ru", "Ru", "Ru", "Ru", "Ru", "Ru", "Ru", "Ru", "Ru", "Al", "Al", "Al", "Al", "Al", "Al", "Al", "Al", "Al", "Ru", "Ru", "Ru", "Ru", "Ru", "Ru", "Ru", "Ru", "Ru", "Al", "Al", "Al", "Al", "Al", "Al", "Al", "Al", "Al", "Ru", "Ru", "Ru", "Ru", "Ru", "Ru", "Ru", "Ru", "Ru"], "positions_angstrom": [[-7.988, -6.57, 5.5], [-7.988, -2.535, 5.5], [-7.988, 1.5, 5.5], [-8.776, -4.585, 5.869], [-8.776, -0.55, 5.869], [-8.776, 3.485, 5.869], [-9.63, -2.523, 5.984], [-9.63, 1.512, 5.984], [-9.63, -6.558, 5.984], [-5.334, -5.461, 6.213], [-5.334, -1.426, 6.213], [-5.334, -9.496, 6.213], [-6.236, -7.429, 6.396], [-6.236, -3.394, 6.396], [-6.236, 0.641, 6.396], [-7.038, -5.455, 6.495], [-7.038, -1.42, 6.495], [-7.038, 2.615, 6.495], [-2.745, -6.593, 6.889], [-2.745, -2.558, 6.889], [-2.745, -10.628, 6.889], [-3.625, -4.629, 7.104], [-3.625, -0.594, 7.104], [-3.625, -8.664, 7.104], [-4.446, -6.606, 7.191], [-4.446, -2.571, 7.191], [-4.446, 1.464, 7.191], [-0.1, -5.469, 7.428], [-0.1, -1.434, 7.428], [-0.1, -9.504, 7.428], [-1.004, -7.451, 7.597], [-1.004, -3.416, 7.597], [-1.004, -11.486, 7.597], [-1.827, -5.467, 7.948], [-1.827, -1.432, 7.948], [-1.827, -9.502, 7.948], [-7.137, -6.598, 8.132], [-7.137, -2.563, 8.132], [-7.137, 1.472, 8.132], [-7.993, -4.637, 8.489], [-7.993, -0.603, 8.489], [-7.993, -8.672, 8.489], [-8.879, -6.591, 8.654], [-8.879, -2.556, 8.654], [-8.879, 1.478, 8.654], [-4.507, -5.498, 8.816], [-4.507, -1.463, 8.816], [-4.507, -9.532, 8.816], [-5.375, -7.454, 9.084], [-5.375, -3.419, 9.084], [-5.375, 0.616, 9.084], [-6.242, -5.498, 9.351], [-6.242, -1.463, 9.351], [-6.242, 2.572, 9.351], [-1.871, -6.607, 9.499], [-1.871, -2.572, 9.499], [-1.871, -10.642, 9.499], [-2.759, -4.655, 9.768], [-2.731, -0.61, 9.82], [-2.749, -8.686, 9.804], [-3.63, -6.61, 10.084], [-3.608, -2.565, 10.107], [-3.625, 1.467, 10.098], [-8.892, -5.501, 10.181], [-8.915, -1.466, 10.173], [-8.911, 2.563, 10.203], [-0.133, -7.47, 10.314], [-0.123, -3.423, 10.33], [-0.085, -11.5, 10.345], [-0.966, -5.486, 10.643], [-0.952, -1.479, 10.731], [-0.938, -9.56, 10.641], [-6.206, -6.6, 10.925], [-6.191, -2.55, 10.929], [-6.22, 1.477, 10.916], [-7.057, -4.591, 11.161], [-7.038, -0.605, 11.196], [-7.099, -8.661, 11.172], [-7.943, -6.57, 11.369], [-7.966, -2.533, 11.338], [-7.984, 1.464, 11.371], [-3.704, -5.551, 11.676], [-3.586, -1.482, 11.725], [-3.693, -9.553, 11.682], [-4.52, -7.546, 11.874], [-4.497, -3.447, 11.913], [-4.496, 0.578, 11.914], [-5.462, -5.537, 12.315], [-5.364, -1.441, 12.252], [-5.542, -9.633, 12.413], [-1.145, -6.638, 12.099], [-1.0, -2.605, 12.291], [-0.995, -10.64, 12.171], [-1.936, -4.676, 12.373], [-1.765, -0.562, 12.515], [-1.79, -8.648, 12.381], [-2.852, -6.689, 12.931], [-2.739, -2.597, 12.947], [-2.704, -10.602, 12.79], [-7.945, -5.403, 12.947], [-8.077, -1.614, 12.922], [-7.744, 2.39, 13.025], [-8.925, -7.431, 12.921], [-9.03, -3.5, 12.814], [-8.933, 0.426, 12.889], [-0.21, -5.556, 13.101], [0.015, -1.623, 13.41], [0.02, -9.54, 13.22], [-13.522, 5.268, 14.75], [-14.185, 0.399, 14.799], [-10.993, 3.215, 15.021], [-11.903, -1.706, 14.868], [-8.784, 0.939, 15.176], [-15.275, -4.403, 14.692], [-10.068, -4.063, 14.968], [-16.234, 2.742, 14.782], [-17.196, -2.303, 14.858], [-16.041, 5.37, 14.3], [-16.818, 0.107, 14.583], [-13.733, 2.71, 14.14], [-14.623, -1.988, 14.307], [-11.339, 0.766, 14.697], [-8.273, 3.341, 14.919], [-12.735, -4.075, 14.625], [-9.077, -1.618, 14.89], [-11.04, -6.448, 14.5], [-14.757, 4.035, 16.888], [-15.768, -0.903, 16.804], [-12.596, 1.795, 16.839], [-13.654, -3.113, 16.847], [-10.42, -0.436, 16.911], [-16.806, 6.245, 16.9], [-11.588, -5.355, 16.843], [-8.142, -2.78, 16.888], [-9.433, -7.561, 16.915], [-14.251, -5.582, 16.76], [-15.221, 1.57, 16.768], [-12.161, 4.287, 16.812], [-13.095, -0.65, 16.795], [-9.917, 2.071, 16.949], [-16.327, -3.392, 16.85], [-10.968, -2.897, 16.87], [-17.352, 3.784, 16.897], [-8.799, -5.189, 16.791], [-13.116, 5.384, 18.914], [-14.193, 0.452, 18.914], [-10.96, 3.142, 18.914], [-12.038, -1.789, 18.914], [-8.804, 0.9, 18.914], [-15.271, -4.479, 18.914], [-9.882, -4.031, 18.914], [-16.349, 2.694, 18.914], [-17.427, -2.238, 18.914], [-15.81, 5.159, 18.914], [-16.888, 0.228, 18.914], [-13.654, 2.918, 18.914], [-14.732, -2.014, 18.914], [-11.499, 0.676, 18.914], [-8.266, 3.366, 18.914], [-12.577, -4.255, 18.914], [-9.343, -1.565, 18.914], [-10.421, -6.497, 18.914], [-14.732, 4.039, 21.019], [-15.81, -0.893, 21.019], [-12.577, 1.797, 21.019], [-13.654, -3.134, 21.019], [-10.421, -0.444, 21.019], [-16.888, 6.28, 21.019], [-11.499, -5.376, 21.019], [-8.266, -2.686, 21.019], [-9.343, -7.618, 21.019], [-14.193, -5.6, 21.019], [-15.271, 1.573, 21.019], [-12.038, 4.263, 21.019], [-13.116, -0.669, 21.019], [-9.882, 2.021, 21.019], [-16.349, -3.358, 21.019], [-10.96, -2.91, 21.019], [-17.427, 3.814, 21.019], [-8.804, -5.152, 21.019]]}, "notes_on_the_results": {"warnings": ["By PET-MAD's energies of known phases, these two would react, by 0.07 eV an atom. This is their contact before any new phase has grown."]}, "run_times": ["search of a film's placings with PET-MAD (180 atoms): 202 s on 16 vCPUs (AMD EPYC).", "r²SCAN+rVV10 relaxation of a slab, 5 runs (72 to 180 atoms): 42 to 512 s each on 16 vCPUs (AMD EPYC)."]}